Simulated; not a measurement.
{"property": "energy of a planar fault", "host": "Cu3Pd", "host_structure": "L1₂", "fault": "antiphase boundary on (1 1 1), with a shift of 1/2[1 -1 0]", "series": ["The antiphase boundary on (1 1 1), with a shift of 1/2[1 -1 0] in L1₂ crystals", "Planar faults in L1₂ Cu3Pd"], "definition": "The energy is the excess over the perfect crystal, for each unit of the fault's area.", "method": "r²SCAN, with plane waves and PAW, in a periodic cell of 44 atoms with no vacuum, and one fault in its 23 Å. The learned potential PET-MAD relaxed 4 shaken starts, and 4 in cells doubled in the plane. r²SCAN relaxed the ideal structure, the potential's lowest and a shake of the best, with the atoms and the cell's third vector free. No atom was added or removed. The plane waves faded out smoothly about a cutoff of 450 eV, with Gaussian smearing of 0.2 eV, and energies are taken to zero width. It was relaxed on 8×8×2 k-points, and its energy is on 16×16×4. The DFT code's search for lower electronic states ran on each final structure, on the coarser mesh, and included magnetic ones. PBEsol, RPBE and LDA repeated it as single points on r²SCAN's structures, at 360, 360 and 360 eV. The structures were scaled by 0.995 for PBEsol, 1.024 for RPBE and 0.984 for LDA, which brings the pure host to that functional's own volume. There is no spin–orbit coupling, and no vibration or temperature. Neighbours are listed out to 3.17 Å, or to 1.22 times the nearest one's distance if that is more.", "known_errors": "This method missed its check against measurements. On 15 faults in eight ordered metals the median error was 41% (57 mJ/m²), 13 were too high, seven of them twofold or more, and only 52 of 75 pairs were in the right order. Cells half as long again moved 14 faults' energies by 1.2 mJ/m² (0.5%) on average, and at most by 9 (2.5%). A search with about three times the starts changed none of 19 boundaries drawn at random. A metal's expansion is an estimate, corrected by the finer mesh's stress and a guessed stiffness, and can differ by 0.05 Å from its relaxed structure's.", "fault_energy_mJ_per_m2": {"r2SCAN": 26.0, "PBEsol": 25.9, "RPBE": 25.3, "LDA": 25.7}, "agreement": "The methods agree on the sign. They span 0.7, or 3% of their mean size.", "at_the_fault_r2SCAN": {"energy_for_each_cell_of_the_plane_meV": 37.9, "area_of_that_cell_ang2": 23.36, "on_the_coarser_mesh_mJ_per_m2": 19.0, "expansion_along_the_normal_ang": -0.01, "nearest_inequivalent_atoms": [{"element": "Cu", "height_ang": -5.28, "neighbours_ang": "1 Cu at 2.583, 2 Cu at 2.591, 3 Pd at 2.597, 3 Cu at 2.599, 2 Cu at 2.603, 1 Pd at 2.604", "bader_charge_e": 0.13}, {"element": "Cu", "height_ang": -5.28, "neighbours_ang": "4 Cu at 2.591, 2 Cu at 2.597, 3 Pd at 2.598, 2 Cu at 2.602, 1 Pd at 2.614", "bader_charge_e": 0.13}, {"element": "Cu", "height_ang": -3.17, "neighbours_ang": "2 Cu at 2.583, 1 Pd at 2.584, 4 Cu at 2.591, 1 Pd at 2.589, 2 Pd at 2.597, 2 Cu at 2.605", "bader_charge_e": 0.13}, {"element": "Cu", "height_ang": -3.16, "neighbours_ang": "1 Pd at 2.575, 3 Cu at 2.591, 2 Pd at 2.593, 2 Cu at 2.599, 1 Pd at 2.599, 3 Cu at 2.606", "bader_charge_e": 0.13}, {"element": "Pd", "height_ang": -3.14, "neighbours_ang": "8 Cu at 2.596, 2 Cu at 2.604, 1 Cu at 2.614, 1 Cu at 2.621", "bader_charge_e": -0.38}, {"element": "Pd", "height_ang": -1.07, "neighbours_ang": "4 Cu at 2.575, 1 Cu at 2.584, 2 Cu at 2.598, 2 Cu at 2.605, 2 Cu at 2.619, 1 Pd at 2.711", "bader_charge_e": -0.36}, {"element": "Cu", "height_ang": -1.04, "neighbours_ang": "2 Cu at 2.543, 1 Cu at 2.559, 1 Pd at 2.575, 1 Cu at 2.592, 1 Pd at 2.595, 1 Pd at 2.605, 1 Cu at 2.606, 1 Pd at 2.619, 1 Cu at 2.634, 1 Cu at 2.643, 1 Cu at 2.649", "bader_charge_e": 0.13}, {"element": "Cu", "height_ang": -1.02, "neighbours_ang": "2 Cu at 2.542, 2 Cu at 2.559, 1 Cu at 2.575, 2 Pd at 2.598, 2 Cu at 2.608, 1 Pd at 2.621, 2 Cu at 2.634", "bader_charge_e": 0.1}, {"element": "Cu", "height_ang": 1.07, "neighbours_ang": "2 Cu at 2.543, 1 Cu at 2.559, 1 Pd at 2.575, 1 Cu at 2.592, 1 Pd at 2.595, 1 Pd at 2.605, 1 Cu at 2.606, 1 Pd at 2.619, 1 Cu at 2.634, 1 Cu at 2.643, 1 Cu at 2.649", "bader_charge_e": 0.13}, {"element": "Pd", "height_ang": 3.18, "neighbours_ang": "8 Cu at 2.596, 2 Cu at 2.604, 1 Cu at 2.614, 1 Cu at 2.621", "bader_charge_e": -0.38}]}, "starts_on_the_coarser_mesh_r2SCAN": [{"start": "the ideal structure", "atoms": 44, "energy_mJ_per_m2": 19.0, "sideways_move_from_the_ideal_ang": 0.13, "ended": "as the one given"}, {"start": "the potential's lowest", "atoms": 44, "energy_mJ_per_m2": 19.0, "sideways_move_from_the_ideal_ang": 0.13}, {"start": "a shake of the best", "atoms": 44, "energy_mJ_per_m2": 18.9, "sideways_move_from_the_ideal_ang": 0.13}], "perfect_crystal_r2SCAN": {"space_group": "Pm-3m (221)", "unstrained_cell_to_which_the_indices_refer": {"a_ang": 3.672, "b_ang": 3.672, "c_ang": 3.672, "alpha": 90.0, "beta": 90.0, "gamma": 90.0}, "bulk_modulus_at_fixed_shape_and_sites_GPa": 168, "atoms": [{"element": "Cu", "neighbours_ang": "8 Cu at 2.597, 4 Pd at 2.597", "bader_charge_e": 0.13}, {"element": "Pd", "neighbours_ang": "12 Cu at 2.597", "bader_charge_e": -0.39}]}, "structure_r2SCAN": {"space_group": "C2/m (12)", "cell_ang": [[5.194, 0.0, 0.0], [2.597, 4.498, 0.0], [1.191, 0.687, 23.318]], "atoms_ang": ["Cu 3.956 3.782 1.064", "Cu 5.254 1.535 1.064", "Cu 6.552 3.783 1.063", "Pd 2.657 1.534 1.064", "Cu 3.956 0.784 3.184", "Cu 2.657 3.034 3.184", "Cu 1.359 0.785 3.182", "Pd 5.255 3.034 3.188", "Cu 6.553 2.280 5.307", "Cu 5.252 4.535 5.307", "Cu 3.951 2.281 5.306", "Pd 7.851 4.532 5.301", "Cu 3.944 3.779 7.420", "Cu 5.245 1.526 7.420", "Cu 6.549 3.781 7.410", "Pd 2.646 1.528 7.442", "Cu 3.952 0.752 9.546", "Cu 2.628 3.046 9.546", "Cu 1.318 0.761 9.567", "Pd 5.246 3.029 9.511", "Cu 5.146 4.501 11.657", "Cu 6.471 2.207 11.657", "Cu 7.781 4.492 11.636", "Pd 3.852 2.224 11.692", "Cu 5.154 1.474 13.783", "Cu 3.854 3.727 13.783", "Cu 2.550 1.472 13.793", "Pd 6.452 3.725 13.761", "Cu 2.545 2.973 15.896", "Cu 3.847 0.718 15.896", "Cu 5.147 2.972 15.897", "Pd 1.248 0.721 15.902", "Cu 5.142 4.469 18.019", "Cu 6.441 2.219 18.019", "Cu 7.739 4.468 18.021", "Pd 3.843 2.219 18.015", "Cu 5.143 1.471 20.139", "Cu 3.845 3.718 20.139", "Cu 2.547 1.470 20.140", "Pd 6.441 3.719 20.139", "Cu 2.548 2.970 22.260", "Cu 3.846 0.721 22.260", "Cu 5.145 2.970 22.260", "Pd 1.249 0.721 22.260"]}, "run_times": ["r²SCAN relaxation of the perfect crystal, in the DFT code (4 atoms): 22 s on 8 vCPUs (AMD EPYC).", "a search of a boundary's structures on the learned potential PET-MAD (44 atoms): 54 s on 16 vCPUs (AMD EPYC).", "r²SCAN relaxation of a fault, with single points of it and of the perfect crystal, in the DFT code (44 atoms): 2,824 s on 16 vCPUs (Intel Xeon).", "PBEsol search for the perfect crystal's volume, in the DFT code (4 atoms): 15 s on 8 vCPUs (Intel Xeon).", "PBEsol single points on r²SCAN's structures, in the DFT code (44 atoms): 454 s on 16 vCPUs (Intel Xeon 6975P-C).", "RPBE search for the perfect crystal's volume, in the DFT code (4 atoms): 21 s on 8 vCPUs (Intel Xeon).", "RPBE single points on r²SCAN's structures, in the DFT code (44 atoms): 475 s on 16 vCPUs (Intel Xeon 6975P-C).", "LDA search for the perfect crystal's volume, in the DFT code (4 atoms): 13 s on 8 vCPUs (Intel Xeon).", "LDA single points on r²SCAN's structures, in the DFT code (44 atoms): 428 s on 16 vCPUs (AMD EPYC 9755)."]}